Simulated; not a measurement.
{"fragment": "NH2", "formula": "H2N", "covered_by": "Cl*, 6 in the cell, or 5.3 a nm²", "face": "Mo(110)", "about": "Part of a network of reactions for the thermal atomic layer deposition of Mo on itself. The slab was cut from the crystal at rev-vdW-DF2's lattice (a = 3.149 Å), and is 6.7 Å thick, with its lowest 50% of atoms held. In rev-vdW-DF2's tests of this slab with Cl, CO and an adatom, a finer k-mesh than the energies' moved an energy of adsorption by up to 0.03 eV (1.5%), a wider cell (where the site was the same) by 0.02 eV (0.8%), and more held layers by 0.02 eV (0.9%), where the percentages are of those energies' mean size. ", "method": "Plane-wave PAW DFT in our DFT code. rev-vdW-DF2 made the structures and vibrations, from starts that learned potentials proposed, and r²SCAN+rVV10, optB88-vdW and RPBE are single points on those structures. optB88-vdW is close kin to rev-vdW-DF2, so their agreement shows little. RPBE has no dispersion, so it binds large fragments too weakly, to the slab and to each other. A star marks what is adsorbed. Energies are electronic, with no zero-point energy unless they say so. PET-MAD ran with D3 dispersion. The slab is Mo64, with its lowest 32 atoms held, in a cell of 1.12 nm² by 22.5 Å, with a dipole correction. Its k-mesh is 2×2 shifted for structures and 3×3 for energies, which are extrapolated from a Gaussian smearing of 0.2 eV. Each energy had a search for lower electronic states. rev-vdW-DF2's also tested for a magnet, and the other methods have spin only where it found one. In a bond or a structure the slab's atoms are marked (s) and the layer's (l), and z is from the slab's highest atom under the layer alone. Atoms count as bonded within 1.22 times the sum of their covalent radii plus 0.1 Å, and hollows of different stacking aren't told apart. Wavenumbers are with the slab held still, so by the reduced mass the stretch of a bond to one of its atoms is too low, by up to about half where that atom is much the lighter. The layer is held still too, so the stretch of a heavy atom's bond to one of its light atoms can be several times too low. The layer's copies are spectators, and whatever the equation names is added to them. Every structure has that same count, which stay whole on the slab but are arranged anew, and its energy is taken against the layer alone, as its own search arranged it, which needn't be the lowest way. What is added can squeeze the spectators into the rest of a small cell, which can cost more than on a wide face at this coverage. Only a metal atom that is added, bare or in a complex, may bond to spectators, and not if one of its ligands is their like. Any other bond to one counts as another species, and so as another step. Whether such a layer would form, or last at a process's temperature, isn't tested here.", "the_layer_alone_in_rev-vdW-DF2": {"copies_by_their_bonds": {"Cl to 3 Mo": 6}}, "known_errors": ["Against 9 binding energies of H, O and small molecules on Ru, Rh and Ir, derived from measurements, the mean absolute error was 0.33 eV (29% of the mean size) in rev-vdW-DF2, 0.49 (43%) in r²SCAN+rVV10, 0.33 (29%) in optB88-vdW and 0.29 (25%) in RPBE. In rev-vdW-DF2, all of them were too strong. RPBE's error is mostly that of NH₃ and two alkanes, which it binds too weakly or not at all. In rev-vdW-DF2, 7 differences between them of over 0.2 eV (0.61 on average) were 25% off, and 100% had the right sign. So rev-vdW-DF2 missed our pass mark (0.2 eV and 25%, with differences under 50% off and 85% right in sign). Trends between faces are barely tested. No measured case had a halogen, a precursor or a large ligand, or was on Mo or a compound.", "That check is of clean faces. Among spectators only two values were checked, water's binding among O on Ru and CO's barrier to burning among O on Rh (with 0.44 of a layer, against the measured 0.5), and the mean absolute error was 0.18 eV (20% of the mean size) in rev-vdW-DF2, 0.33 (37%) in r²SCAN+rVV10, 0.18 (21%) in optB88-vdW and 0.27 (30%) in RPBE. These are too few for a pass.", "A lower arrangement may exist. A fragment that is no step's reactant has seldom had such a start.", "Of 161 random states and tops on covered faces, a search twice as long from another seed found one lower by over 0.1 eV for 29 (18%), by 1.12 eV at most, and only a higher one for 25. It found one for 1 of the 2 that had none.", "In 14 random cases with no spin in the narrower cells, VASP's r²SCAN+rVV10 gave the saddles' heights over their two ends within 0.008 eV of this program's on average (1.0% of their mean size), and 0.04 eV at worst."], "search": "The learned potential PET-MAD relaxed 56 starts, and then 32 changes to the lowest. Another learned potential relaxed the lowest again. DFT relaxed 4 of the proposed structures.", "reaction": "NH3(g) → NH2* + 0.5 H2(g)", "its_energy_eV": {"covered": {"rev-vdW-DF2": -0.92, "r²SCAN+rVV10": -0.99, "optB88-vdW": -0.95, "RPBE": -0.32, "range": "0.67 eV, 84% of their mean size (0.07 eV without RPBE)", "signs": "agree"}, "clean": {"rev-vdW-DF2": -1.24, "r²SCAN+rVV10": -1.3, "optB88-vdW": -1.27, "RPBE": -0.73}}, "rise_from_the_clean_face_eV": {"rev-vdW-DF2": 0.32, "r²SCAN+rVV10": 0.32, "optB88-vdW": 0.32, "RPBE": 0.42, "range": "0.10 eV, 29% of their mean size (0.00 eV without RPBE)", "signs": "agree"}, "in_rev-vdW-DF2": {"bonded": "N to 2 Mo", "bonded_on_the_clean_face": "N to 2 Mo", "bonds_to_the_slab_Å": {"N1–Mo(s)": [2.15, 2.15]}, "own_bonds_Å": {"N1–H2": 1.02, "N1–H3": 1.02}, "bader_charge_e": -0.45, "bader_charges_e": {"N1": -1.17, "H2": 0.36, "H3": 0.36}, "work_function_eV": {"the_layer_alone": 4.61, "with_it": 4.39}, "wavenumbers_cm-1": "197 368 497 667 682 747 1510 3332 3405", "to_the_nearest_spectators_Å": ["H2–Cl(l) 2.61", "H3–Cl(l) 2.61", "N1–Cl(l) 3.19"], "structure_Å": "N1 0.00 0.00 1.72; H2 -0.05 0.83 2.33; H3 0.05 -0.83 2.32; Mo(s) -1.33 -0.03 0.04; Mo(s) 1.33 0.03 0.04; Cl(l) -0.81 3.29 1.88; Cl(l) 0.81 -3.29 1.88; Cl(l) -3.06 -0.92 1.85"}, "run_times": ["a search for a fragment's layers with the learned potential PET-MAD (80 atoms): 1,005 s on 16 vCPUs (AMD EPYC).", "anneals by molecular dynamics, and relaxations with a learned potential, and not DFT (70 atoms): 75 s on one shared H100.", "relaxations with a learned potential, and not DFT, 2 runs (70 to 73 atoms): 1 s each on one shared H100.", "rev-vdW-DF2 relaxation of a slab in our DFT code, 8 runs (70 to 73 atoms): 36 to 88 s each on 16 vCPUs (AMD EPYC).", "rev-vdW-DF2 single point on a slab in our DFT code, with a search for lower electronic states, 3 runs (70 to 73 atoms): 20 to 252 s each on 16 vCPUs (AMD EPYC).", "a search for a fragment's poses with the learned potential PET-MAD (67 atoms): 61 s on 16 vCPUs (AMD EPYC).", "a search for a fragment's poses among spectators with the learned potential PET-MAD (73 atoms): 97 s on 16 vCPUs (AMD EPYC).", "r²SCAN+rVV10 single point on a slab in our DFT code, with a search for lower electronic states, 2 runs (70 to 73 atoms): 107 to 122 s each on 16 vCPUs (AMD EPYC).", "optB88-vdW single point on a slab in our DFT code, with a search for lower electronic states, 2 runs (70 to 73 atoms): 40 to 51 s each on 16 vCPUs (AMD EPYC).", "RPBE single point on a slab in our DFT code, with a search for lower electronic states, 2 runs (70 to 73 atoms): 29 to 37 s each on 16 vCPUs (AMD EPYC).", "rev-vdW-DF2 force constants of an adsorbate by finite differences in our DFT code (73 atoms): 198 s on 16 vCPUs (AMD EPYC)."]}